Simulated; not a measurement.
{"formula": "SiC", "space_group": "P6_3mc", "property": "lattice thermal conductivity", "of": {"temperature_K": 300}, "method": {"name": "the phonons' Boltzmann equation with three-phonon, four-phonon and isotope scattering, and wave-like tunnelling between branches, on forces from r²SCAN", "program": "The DFT code, phono3py 4.13 and FourPhonon 1.3, with our own scripts for the force constants", "known_error": "In our test of r²SCAN near 300 K on 44 crystals that are bonded in three dimensions, it lay typically 13% above single crystals' measured values and 50% above polycrystals', and one in ten was off by a factor of 2."}, "notes": ["The conductivity is a mean over directions, for the perfect lattice as it is at 0 K, whether or not that survives to this temperature.", "The force constants were fitted to the forces in 46 randomly displaced supercells, with Born charges found by perturbation theory with r²SCAN.", "The strongest bonds set the cubic forces' share, which says little of a loosely held atom.", "The carriers' medians are weighted by the heat that each mode carries, and that of the free path needn't be the product of the other two. These medians follow whichever modes still carry the heat, so more scattering can raise them.", "Branches are counted from the lowest at each wavevector.", "The phonons' mesh has 147 wavevectors, and a listed mode's share of the heat is that of all its equivalent wavevectors together. The modes nearest Γ also stand for the longer waves that the mesh misses, so their shares, and those of the lowest frequencies, depend on the mesh.", "Tunnelling between branches is in the conductivity, and is left out of the shares of the heat and of the medians.", "The grains' walls are taken to scatter every phonon.", "An element's sites are numbered in the order in which the structure lists them.", "Wavevectors q are in the reciprocal axes of the conventional cell.", "The remaining notes are on the crystal's structure and ground state.", "The gap in r²SCAN is typically 20 to 30% too narrow, by our tests."], "caution": "Some of these results are doubtful; see the notes after them.", "structure": {"cell": {"a": 3.078, "c": 40.289}, "sites": [["Si", "2a", 0, 0, 0], ["Si", "2a", 0, 0, 0.125], ["Si", "2a", 0, 0, 0.2501], ["Si", "2b", "1/3", "2/3", 0.0625], ["Si", "2b", "1/3", "2/3", 0.3125], ["Si", "2b", "1/3", "2/3", 0.4376], ["Si", "2b", "1/3", "2/3", 0.6876], ["Si", "2b", "1/3", "2/3", 0.8751], ["C", "2a", 0, 0, 0.0469], ["C", "2a", 0, 0, 0.1719], ["C", "2a", 0, 0, 0.297], ["C", "2b", "1/3", "2/3", 0.1095], ["C", "2b", "1/3", "2/3", 0.3594], ["C", "2b", "1/3", "2/3", 0.4844], ["C", "2b", "1/3", "2/3", 0.7346], ["C", "2b", "1/3", "2/3", 0.9221]], "relaxed_in": "r²SCAN", "starting_structure": "a calculated one from the Materials Project"}, "values": {"conductivity_W_per_m_K": 370, "conductivity_by_axis_W_per_m_K": null, "isotopically_pure_conductivity_W_per_m_K": 420, "conductivity_in_100_nm_grains_W_per_m_K": 86, "frequency_below_which_heat_is_carried_in_100_nm_grains_cm-1": {"50%": 300, "90%": 458}, "percent_of_heat_by_the_lowest_three_branches_in_100_nm_grains": 11, "lattice_thermal_diffusivity_mm2_per_s": 170, "isochoric_heat_capacity_MJ_per_m3_K": 2.14, "heat_carriers": {"median_free_path_nm": 510, "median_speed_km_per_s": 6.8, "median_lifetime_ps": 50, "percent_of_heat_capacity_that_carries_half_the_heat": 2.0}, "frequency_below_which_heat_is_carried_cm-1": {"50%": 185, "90%": 350}, "percent_of_heat_by_frequency_cm-1": {"0 to 50": 9, "50 to 100": 5, "100 to 150": 30, "150 to 200": 8, "200 to 250": 18, "250 to 300": 11, "300 to 350": 10, "350 to 400": 4, "400 to 450": 3, "over 450": 4}, "percent_of_heat_by_branch": {"1": 13, "2": 12, "3": 5, "4": 7, "5": 6, "6": 6, "7 to 96": 51}, "modes_that_carry_the_most_heat": [{"branch": 1, "at": "q = (1/7, 0, 1/3)", "equivalent_wavevectors": 12, "frequency_cm-1": 130, "speed_km_per_s": 6.9, "lifetime_ps": 160, "percent_of_heat": 7.1}, {"branch": 2, "at": "q = (1/7, 0, 1/3)", "equivalent_wavevectors": 12, "frequency_cm-1": 134, "speed_km_per_s": 6.5, "lifetime_ps": 170, "percent_of_heat": 6.4}, {"branch": 12, "at": "q = (1/7, 0, 1/3)", "equivalent_wavevectors": 12, "frequency_cm-1": 222, "speed_km_per_s": 11, "lifetime_ps": 44, "percent_of_heat": 4.6}, {"branch": 1, "at": "q = (1/7, 0, 0)", "equivalent_wavevectors": 6, "frequency_cm-1": 127, "speed_km_per_s": 6.9, "lifetime_ps": 160, "percent_of_heat": 3.8}, {"branch": 2, "at": "q = (1/7, 0, 0)", "equivalent_wavevectors": 6, "frequency_cm-1": 132, "speed_km_per_s": 6.4, "lifetime_ps": 180, "percent_of_heat": 3.4}, {"branch": 4, "at": "q = (0, 0, 1/3)", "equivalent_wavevectors": 2, "frequency_cm-1": 40, "speed_km_per_s": 7.2, "lifetime_ps": 1200, "percent_of_heat": 3.2}, {"branch": 5, "at": "q = (0, 0, 1/3)", "equivalent_wavevectors": 2, "frequency_cm-1": 40, "speed_km_per_s": 7.2, "lifetime_ps": 1200, "percent_of_heat": 3.2}, {"branch": 6, "at": "q = (0, 0, 1/3)", "equivalent_wavevectors": 2, "frequency_cm-1": 74, "speed_km_per_s": 13, "lifetime_ps": 360, "percent_of_heat": 3.0}], "heat_capacity_weighted_anharmonic_linewidth_percent_of_frequency": 0.13, "cubic_forces_at_classical_thermal_displacements_percent_of_harmonic": 10, "four_phonon_percent_of_heat_carrying_phonons_scattering": 1, "tunnelling_percent_of_conductivity": 1}, "measured": ["Measured on SiC (phase not stated): thermal conductivity 4.9 W/(cm K) (substrate).", "Measured on SiC (phase not stated): thermal conductivity 5 W/(cm K) (approximate value).", "Measured on SiC (6H, P63mc): thermal conductivity 4.9 W/(cm K) (298 K)."], "ground_state": {"method": "r²SCAN", "program": "dft", "energy_above_hull_meV_per_atom": 0, "magnetic_order": "none"}, "notes_on_the_results": {"notes": ["The values by direction aren't settled, since the mesh of phonons is too coarse for them.", "The conductivity would be 1% higher without four-phonon scattering, and 3% lower in the relaxation-time approximation.", "Our own correction for the longest sound waves, which phono3py's mesh samples poorly, has taken 3% off the conductivity.", "Tunnelling isn't calculated again for the mean values without four-phonon scattering, with one isotope of each element and in grains, but is held at 3.5 W/(m K).", "By the fitted force constants, the lowest optical mode at Γ is 60 cm⁻¹, moving the atoms mostly perpendicular to c, with 70% of its kinetic energy on Si (17% on Si8 and 16% on Si6) and 30% on C; and the lowest mode of the waves that double the cell, at A, is 30 cm⁻¹, moving the atoms mostly perpendicular to c, with 70% of its kinetic energy on Si and 30% on C. Under 40 cm⁻¹ the fit can be off by tens of cm⁻¹, and can hide a weak instability.", "A separate calculation of its harmonic spectrum, by frozen waves, found no imaginary mode at its own wavevectors.", "The remaining notes are on the crystal's structure and ground state.", "One structure of this formula that might lie lower, SiC (a second form in space group R3m, with 98 atoms in its primitive cell), went uncalculated, so the energy above the hull may be too low."]}, "run_times": {"this_property": ["Drawing of randomly displaced supercells: 3 s on 4 vCPUs (AMD EPYC).", "r²SCAN single point, 50 runs: from 9 s (96 atoms, 9 k-points) to 44 s (160 atoms, 15 k-points) on 16 vCPUs (AMD EPYC), summing to 18 min.", "r²SCAN DFPT permittivity and Born charges with their ground state (32 atoms, 64 k-points, further k-points of its own for the field's response): 43 s on 16 vCPUs (AMD EPYC).", "phono3py and FourPhonon, phonon Boltzmann transport with three-phonon scattering and randomly sampled four-phonon processes, after a fit of force constants to given forces (32 atoms, 147 three-phonon q-points): 12 min on 16 vCPUs (AMD EPYC).", "Together these used 8.0 vCPU-hours."]}}